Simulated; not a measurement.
{"formula": "CaSc2Se4", "space_group": "P2/m", "property": "phonon spectrum", "method": {"name": "harmonic phonons by finite displacements in r²SCAN+rVV10", "program": "The DFT code for the forces and phonopy 4.13 for the interpolation, with our own scripts for the force constants and sums", "known_error": "In our tests of r²SCAN on insulators without moments, the highest optical frequency at Γ, without any longitudinal shift, was typically 1.3% from the measured one (91 crystals) and the entropy at 298 K 1.2% (62), with nine in ten within about 6 and 4%, but one soft polar mode was 30% too low."}, "notes": ["The force constants are from frozen waves at 8 distinct wavevectors, on a superlattice that is at least 7 Å across.", "The LO–TO splitting is from Born charges and ε∞ found by perturbation theory with r²SCAN.", "The optical frequencies at Γ are without the shift of the longitudinal modes.", "On a superlattice under 10 Å across the displacements may be off by 5% or more, since it has few of the long waves on which they rest.", "The sums over the modes are given whether or not the crystal survives to each temperature, and leave out anharmonicity and thermal expansion.", "An instability between the calculated wavevectors could be missed, as could a weak one to a uniform strain.", "The Debye temperature is that of a Debye spectrum with the same mean frequency, and can lie far from the usual one, which rests on the sound waves.", "The dispersion's lines are in the reciprocal axes of the conventional cell, and run from Γ up to the wave that doubles the primitive cell. A point with * is interpolated, which is least sure for the lowest branches, and can make a real mode imaginary. At ζ = 0 the longitudinal modes have their shift for that direction. On a superlattice under 10 Å across, a low mode with * can be off by half or more, as one was in our test of HfVGe.", "Wavevectors q are in the reciprocal axes of the conventional cell."], "caution": "The crystal's structure or ground state is in some doubt; see the notes after the results.", "structure": {"cell": {"a": 6.645, "b": 3.921, "c": 7.064, "beta": 107.6}, "sites": [["Ca", "1a", 0, 0, 0], ["Sc", "1f", 0, 0.5, 0.5], ["Sc", "1g", 0.5, 0, 0.5], ["Se", "2m", 0.242, 0, 0.7231], ["Se", "2n", 0.2637, 0.5, 0.2692]], "relaxed_in": "r²SCAN+rVV10", "starting_structure": "a calculated one, made by putting other elements into a structure from the Materials Project or the Crystallography Open Database and relaxing it with the learned potential PET-OMat"}, "values": {"has_imaginary_modes": false, "highest_frequency_cm-1": 317, "optical_frequencies_at_gamma_cm-1": [84, 93, 121, 122, 125, 147, 153, 156, 165, 171, 184, 193, 196, 197, 200, 216, 294, 299], "highest_longitudinal_frequency_at_gamma_cm-1": 317, "frequencies_at_zone_boundary_cm-1": {"q = (1/2, 0, 1/2)": [40, 64, 65, 70, 97, 104, 121, 137, 147, 156, 157, 172, 184, 186, 191, 197, 212, 248, 254, 268, 272], "q = (0, 0, 1/2)": [44, 47, 72, 103, 109, 112, 119, 122, 134, 140, 157, 168, 182, 185, 187, 191, 196, 203, 270, 280, 314], "q = (1/2, 0, 0)": [50, 65, 92, 95, 95, 106, 125, 127, 130, 139, 150, 162, 184, 184, 188, 206, 207, 238, 255, 294, 297], "q = (1/2, 1/2, 1/2)": [77, 86, 95, 100, 122, 125, 128, 133, 149, 152, 158, 165, 172, 185, 193, 197, 199, 214, 214, 296, 298], "q = (0, 1/2, 0)": [79, 92, 107, 122, 122, 124, 129, 133, 150, 154, 158, 168, 185, 192, 195, 213, 214, 232, 236, 260, 261], "q = (0, 1/2, 1/2)": [85, 108, 109, 109, 125, 128, 134, 140, 142, 146, 147, 162, 191, 192, 200, 205, 206, 239, 243, 251, 264], "q = (1/2, 1/2, 0)": [91, 99, 108, 109, 119, 122, 133, 142, 145, 149, 153, 165, 177, 186, 188, 196, 198, 219, 225, 277, 290]}, "dispersion_cm-1": {"(ζ, 0, 0)": {"ζ = 0": [0, 0, 0, 85, 93, 122, 122, 125, 147, 153, 156, 165, 176, 184, 193, 195, 200, 214, 293, 296, 299], "ζ = 1/8*": [20, 21, 31, 86, 93, 118, 122, 131, 139, 150, 163, 164, 176, 184, 192, 195, 201, 215, 293, 295, 296], "ζ = 1/4*": [36, 40, 60, 90, 93, 115, 120, 128, 138, 146, 161, 170, 172, 184, 193, 198, 204, 218, 284, 293, 296], "ζ = 3/8*": [47, 57, 83, 92, 95, 112, 117, 125, 140, 141, 153, 164, 179, 185, 191, 205, 205, 227, 268, 293, 297], "ζ = 1/2": [50, 65, 92, 95, 95, 106, 125, 127, 130, 139, 150, 162, 184, 184, 188, 206, 207, 238, 255, 294, 297]}, "(0, ζ, 0)": {"ζ = 0": [0, 0, 0, 84, 95, 121, 122, 125, 147, 153, 157, 165, 171, 189, 193, 197, 200, 216, 292, 294, 299], "ζ = 1/8*": [29, 33, 58, 89, 108, 115, 124, 125, 141, 147, 162, 173, 173, 194, 196, 197, 199, 215, 285, 290, 291], "ζ = 1/4*": [54, 64, 103, 103, 108, 123, 126, 131, 141, 144, 157, 177, 182, 190, 199, 199, 213, 219, 264, 267, 286], "ζ = 3/8*": [72, 88, 99, 120, 126, 126, 129, 131, 134, 155, 163, 171, 181, 187, 202, 210, 212, 241, 241, 244, 276], "ζ = 1/2": [79, 92, 107, 122, 122, 124, 129, 133, 150, 154, 158, 168, 185, 192, 195, 213, 214, 232, 236, 260, 261]}, "(0, 0, ζ)": {"ζ = 0": [0, 0, 0, 85, 93, 122, 122, 125, 147, 153, 156, 165, 173, 184, 195, 195, 200, 204, 265, 294, 313], "ζ = 1/8*": [17, 18, 26, 87, 93, 121, 122, 127, 139, 151, 163, 165, 174, 184, 192, 195, 199, 204, 265, 292, 313], "ζ = 1/4*": [32, 33, 50, 94, 95, 120, 122, 128, 130, 147, 164, 171, 176, 184, 186, 193, 198, 204, 267, 287, 313], "ζ = 3/8*": [41, 43, 66, 99, 105, 116, 119, 122, 133, 142, 161, 170, 178, 184, 188, 190, 197, 203, 269, 282, 314], "ζ = 1/2": [44, 47, 72, 103, 109, 112, 119, 122, 134, 140, 157, 168, 182, 185, 187, 191, 196, 203, 270, 280, 314]}}, "density_of_states": {"bin_width_cm-1": 20, "percent_of_modes": [0, 1, 3, 5, 8, 10, 14, 10, 10, 12, 11, 4, 2, 5, 5, 0]}, "mean_frequency_cm-1": 164, "mean_frequency_by_element_cm-1": {"Ca": 178, "Sc": 202, "Se": 141}, "debye_temperature_of_the_mean_frequency_K": 314, "widest_gap_cm-1": 0, "zero_point_energy_meV_per_atom": 30.4, "vibrational_free_energy_meV_per_atom": {"50 K": 30, "100 K": 26, "200 K": 8, "298 K": -22, "600 K": -157, "1000 K": -395}, "vibrational_entropy_J_per_K_mol_atoms": {"50 K": 3.0, "100 K": 11.0, "200 K": 24.5, "298 K": 33.6, "600 K": 50.5, "1000 K": 63.1}, "isochoric_heat_capacity_J_per_K_mol_atoms": {"50 K": 7.0, "100 K": 16.0, "200 K": 22.0, "298 K": 23.5, "600 K": 24.6, "1000 K": 24.8}, "isochoric_specific_heat_at_298_K_J_per_g_K": 0.37, "mean_on_site_force_constant_N_per_m": {"Ca": 82, "Sc": 120, "Se": 103}, "rms_displacement_along_one_axis_at_298_K_Å": {"Ca": 0.097, "Sc": 0.091, "Se": 0.089}, "rms_displacement_along_one_axis_at_0_K_Å": {"Ca": 0.052, "Sc": 0.047, "Se": 0.042}, "rms_displacement_by_axis_at_298_K_Å": {"Ca": {"a": 0.11, "b": 0.091, "c": 0.09}, "Sc": {"a": 0.086, "b": 0.086, "c": 0.096}, "Se": {"a": 0.088, "b": 0.087, "c": 0.091}}}, "ground_state": {"method": "r²SCAN+rVV10", "program": "dft", "energy_above_hull_meV_per_atom": 13, "magnetic_order": "none"}, "notes_on_the_results": {"notes": ["The zone's boundary is listed only where a wave doubles the cell. The softest mode there has 60% of its kinetic energy on Se, 21% on Ca and 19% on Sc. Ca moves furthest.", "The spectrum has no gap wider than 6 cm⁻¹.", "The remaining notes are on the crystal's structure and ground state.", "Another structure of this formula, one built by analogy with a form of CaSc₂S₄, in space group Pnma, lies 6 meV per atom below the crystal.", "At its size, the gap in r²SCAN+rVV10 is typically 20 to 40% too narrow, by our tests, and can be under half the real one."]}, "run_times": {"this_property": ["r²SCAN+rVV10 single point, 21 runs (7 atoms, 128 k-points): 15 to 27 s each on 4 vCPUs (AMD EPYC), summing to 8.1 min.", "r²SCAN+rVV10 single point, 51 runs (14 atoms): from 12 s to 20 s (both of those: 64 k-points) on 16 vCPUs, summing to 14 min.", "r²SCAN DFPT permittivity and Born charges with their ground state (7 atoms, 140 k-points, further k-points of its own for the field's response): 47 s on 16 vCPUs (Intel Xeon).", "phonopy, phonon spectrum and thermal properties from given force constants (7 atoms): 2 s on 4 vCPUs (AMD EPYC).", "phonopy, phonon density of states from given force constants (7 atoms): 2 s on 4 vCPUs (AMD EPYC).", "phonopy, phonon dispersion from given force constants (7 atoms): 2 s on 4 vCPUs (AMD EPYC).", "Together these used 4.5 vCPU-hours."]}}